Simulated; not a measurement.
{"formula": "Ca2Rh4InSb3", "space_group": "P-4m2", "property": "optical response and colour of a metal", "method": {"name": "r²SCAN", "program": "dft", "known_error": "In our tests on 21 metals, its reflectance near 633 nm missed the measured one by 4 percentage points in the median, but by 19 to 28 in copper, TiN and AuAl₂, and in an earlier test by 38 in VN."}, "notes": ["The spectrum is that of independent particles, without local fields or spin–orbit coupling. The free electrons' damping isn't calculated, but taken as 0.1 eV. The transitions between bands are smeared by 0.1 eV, and their lifetimes, which would smooth peaks and dips, are left out.", "A reflectance is a flat surface's at normal incidence, and the colour is that of its mirror reflection in daylight. They and ε are means over polarisations. The film is free-standing and has that mean ε, and the sunlight is AM1.5G. The sphere is far smaller than the wavelength, and a value for a range is a mean over photon energy.", "The lowest plasmon is taken as the first energy at which ε₁ rises through zero with an ε₂ under 2, or under 5 if that zero is sharp. The strongest peak of energy loss can lie far higher. Over 8 eV ε₁ often grazes zero, so the plasmon can be many eV wide, and another zero could have counted. Its energy hasn't been tested against measurement."], "structure": {"cell": {"a": 4.366, "c": 11.025}, "sites": [["Ca", "2g", 0, 0.5, 0.2489], ["Rh", "1a", 0, 0, 0], ["Rh", "1b", 0.5, 0.5, 0], ["Rh", "2g", 0, 0.5, 0.6375], ["In", "1c", 0.5, 0.5, 0.5], ["Sb", "1d", 0, 0, 0.5], ["Sb", "2g", 0, 0.5, 0.868]], "relaxed_in": "r²SCAN", "starting_structure": "a calculated one from the Alexandria database"}, "values": {"unscreened_plasma_energy_of_free_electrons_eV": 3.57, "least_unscreened_plasma_energy_over_polarisations_eV": 3.02, "polarisation_of_plasmon_and_onset": "across c", "lowest_plasmon_eV": 13.96, "interband_onset_eV": null, "reflectance_percent": {"450 nm": 43, "550 nm": 53, "633 nm": 55, "650 nm": 57}, "permittivity_at_633_nm": {"ε1": -3.9, "ε2": 12}, "interband_ε2": {"0.5 eV": 76, "0.75 eV": 44, "1 eV": 33, "1.25 eV": 24, "1.5 eV": 19, "2 eV": 12, "3 eV": 7.0, "5 eV": 6.2}, "plasmonic_quality_−ε1/ε2_at_633_nm": 0.33, "colour_CIELAB": {"L*": 78, "a*": -2, "b*": 10, "C*": 10}, "sunlight_absorbed_by_an_opaque_piece_percent": 41, "daylight_through_a_10_nm_film_percent": 36, "width_of_hyperbolic_range_eV": 0.0, "absorption_of_a_small_sphere_in_water_um2_per_um3": {"400 to 700 nm": 27, "700 to 1350 nm": 6.0}, "mean_interband_ε2_from_800_to_2500_nm": 37}, "ground_state": {"method": "r²SCAN", "program": "dft", "energy_above_hull_meV_per_atom": 46, "magnetic_order": "none"}, "notes_on_the_results": {"notes": ["The free electrons' plasma energy is 3.57 eV (3.8 across c and 3.0 along c). The plasmon is given for light polarised across c, where the crystal conducts best. That polarisation's ε₁ first rises through zero at 2.87 eV, but with an ε₂ of 7.2 that is too damped to count as a plasmon. The lowest zero that is sharp, or has little loss, is the plasmon at 13.96 eV.", "For light polarised across c, the ε₂ of the transitions between bands is already over 1 at 0.3 eV, the lowest energy that is looked at, so no onset is given. A clear window, in which it stays under 1 just above the plasmon, is looked for only where the plasmon lies under 5 eV.", "At 633 nm, by axis, ε is −1.6 + 13i across c and −8.4 + 8.9i along c. Depending on the polarisation, it reflects 50% across c and 65% along c, a contrast of 16 points by the unrounded values.", "The absorption of a small sphere of it in water has no strong, clear peak between 0.5 and 5 eV. The sphere's plasmon needs ε₁ near −3.5 and a small ε₂.", "From 4.86 eV to 5.38 eV, ε₁ is negative for one polarisation and positive for another, and that is the widest of several such stretches. But to count as hyperbolic it has to be larger in size than ε₂ in both, and no such range is 0.05 eV wide. Within that stretch it comes nearest at 5.12 eV, where ε is 2.9 + 6.3i across c and −0.47 + 6.3i along c."]}, "run_times": {"this_property": ["r²SCAN single point with independent-particle optics (10 atoms, 294 k-points, 147-point k-mesh for the optics, 167 bands, k·p interpolation between the k-points): 1.9 min on 4 vCPUs (AMD EPYC)."]}}